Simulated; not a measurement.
{"formula": "SrCaP2", "space_group": "P-62m", "property": "point defect", "of": {"defect": "interstitial H"}, "method": {"name": "HSE06 supercell at one k-point, with the atoms held where r²SCAN+rVV10 left them after a search in PBEsol, and corrected for its size", "program": "VASP 6.6.1, with our DFT code for the band gap and the permittivities, and pydefect 0.10.1 for the correction", "known_error": "Hydrogen's levels were 0.09 eV from measured ones on average in eight semiconductors."}, "notes": ["Charges from +1 to −1 were calculated, in a supercell of 48 atoms whose images lie 9.8 Å apart. There, at one mean-value k-point, away from Γ, VASP relaxed twelve defect structures with PBEsol, and then, with r²SCAN+rVV10, the best at each charge that the defect held. A relaxation stops, often at its first step in the second functional, once it is predicted to gain under 4 meV more in the first or 8 meV in the second, and that gain is counted. One that runs out of steps may have up to 50 meV left. The size correction (after Kumagai and Oba) uses a static permittivity of 9.7 to 14.4 by axis.", "Only its likeliest places were calculated, so a lower one may have been missed. Only the nearest neighbours are listed, so longer bonds may be left out."], "caution": "The crystal's structure or ground state is in some doubt; see the notes after the results.", "structure": {"cell": {"a": 7.794, "c": 5.924}, "sites": [["Sr", "3f", 0.3618, 0, 0], ["Ca", "3g", 0.6927, 0, 0.5], ["P", "2e", 0, 0, 0.194], ["P", "4h", "1/3", "2/3", 0.3093]], "relaxed_in": "r²SCAN+rVV10", "starting_structure": "a calculated one, made by putting other elements into a structure from the Materials Project or the Crystallography Open Database and relaxing it with the learned potential PET-OMat"}, "values": {"host_band_gap_eV": 1.14, "stable_charges": [1, -1], "transition_levels": [{"charges": "+1/-1", "above_valence_band_eV": 0.27, "below_conduction_band_eV": 0.86}]}, "ground_state": {"method": "r²SCAN+rVV10", "program": "our DFT code", "energy_above_hull_meV_per_atom": 0, "magnetic_order": "none"}, "notes_on_the_results": {"notes": ["VASP then ran HSE06 on three of the defect's structures and on the perfect cell, with the atoms held. Those are the states that were stable in r²SCAN or might become so, and the hybrid hasn't tested any other charge. The valence-band top is the perfect cell's highest level, moved by r²SCAN's step from its k-point to the true top, and the gap of 1.1 eV is HSE06's by our DFT code.", "As the Fermi level rises through the gap, the defect's charge goes from +1 to −1. (+1/−1) lies 0.27 eV above the valence-band top and 0.86 eV below the conduction-band bottom. It takes more than one electron at once (negative U), and there the charge 0 lies 0.21 eV higher by a hydrogen-like estimate.", "Counting from the valence-band top, the study from r²SCAN+rVV10's energies, in the same gap, has (+1/−1) at 0.18 eV.", "At a charge of +1, it has 1 P at 1.46 Å. At a charge of −1, it has 2 P at 1.71 to 1.73 Å.", "The remaining notes are on the crystal's structure and ground state.", "At its size, the gap in r²SCAN+rVV10 is typically 20 to 40% too narrow, by our tests, and can be under half the real one."]}, "run_times": {"this_property": ["Our DFT code, r²SCAN single point, 2 runs (12 atoms): 8 s (36 k-points) and 18 s (175 k-points) on 4 vCPUs (AMD EPYC).", "Our DFT code, r²SCAN single point with band energies (12 atoms, 96 k-points, bands at 65 k-points): 12 s on 16 vCPUs (AMD EPYC).", "Our DFT code, r²SCAN single point with band energies, 2 runs (12 atoms, 96 k-points): 12 s (bands at 6 k-points) and 19 s (bands at 22 k-points) on 4 vCPUs (AMD EPYC).", "Our DFT code, HSE06 single point with band energies (12 atoms, 80 k-points, bands at 6 k-points): 1.9 min on 16 vCPUs (Intel Xeon).", "Our DFT code, r²SCAN single point with band energies (12 atoms, 80 k-points, bands at 4 k-points): 12 s on 4 vCPUs (Intel Xeon).", "Our DFT code, r²SCAN DFPT Γ-point phonons, permittivity and Born charges with their ground state (12 atoms, 96 k-points, further k-points of its own for the field's response): 1.7 min on 16 vCPUs (Intel Xeon).", "pydefect, finite-size charge corrections, 18 runs: 1 to 3 s each on 4 vCPUs, summing to 38 s.", "Its runs, timed or not, include those on the perfect crystal, and the semilocal search for the defect's structures."]}}